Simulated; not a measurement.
{"formula": "AgInF4", "space_group": "C2/c", "property": "relaxed structure and formation energy", "method": {"name": "r²SCAN", "program": "dft", "known_error": "On oxides and halides in our tests, it missed measured formation enthalpies by 0.07 eV per atom and volumes by 1% on average. Its competing phases and elements may have used any of our builds. Put on one zero, their energies agreed within 0.13 meV per atom in nine of ten, but about one magnetic run in fifty ended in another state."}, "notes": ["A learned potential took the relaxation's first steps, and DFT finished it. No distortion of lower symmetry was looked for, except any that an order of spins or orbitals brings, so the crystal may be unstable against one.", "The hull is built from a list of measured and predicted phases of these elements, in the same method. Most of those were relaxed by a learned potential and then loosely by DFT, which in a few left the potential's cell as it was.", "In our tests the cohesive energies of 22 transition metals missed by 0.4 eV per atom on average, and a compound carries its elements' errors in proportion.", "A label such as F1 counts that element's sites, in the structure's order.", "The formation energy is relative to fcc Ag, tetragonal In and F₂ molecules.", "r²SCAN puts Cu's and Ag's filled d levels too high, so such a compound's gap is typically 1 to 2 eV too narrow, and can close."], "values": {"formation_energy_eV_per_atom": -2.229, "energy_above_hull_meV_per_atom": 45, "cohesive_energy_eV_per_atom": 3.69, "band_gap_eV": 1.46, "gap_is_direct": false, "least_direct_gap_eV": 1.52, "density_g_per_cm3": 5.72, "volume_Å3_per_atom": 14.44, "magnetic_order": "none", "dimensions_of_bonding": 3, "is_polar": false, "nearest_neighbours_Å": {"In–F": 2.02, "Ag–F": 2.43}, "neighbours": {"Ag": "6 F (2 at 2.43, 2 at 2.46 and 2 at 2.47 Å) [2 more F at 2.94 Å]", "In": "6 F (2 at 2.02, 2 at 2.14 and 2 at 2.17 Å) [InF₆ octahedron, angles 72 to 110°]", "F1": "1 In at 2.02 Å and 2 Ag at 2.43 and 2.46 Å", "F2": "2 In at 2.14 and 2.17 Å (108° apart) and 1 Ag at 2.47 Å"}, "shortest_distances_of_other_pairs_Å": {"In–In": 3.49, "Ag–Ag": 3.82, "Ag–In": 3.82}, "lowest_mixture_of_other_formulas": [{"formula": "Ag2InF5", "space_group": "Pnma", "share_of_atoms": 0.667, "formation_energy_eV_per_atom": -2.009, "structure_is_from": "Alexandria"}, {"formula": "InF3", "space_group": "R-3c", "share_of_atoms": 0.333, "formation_energy_eV_per_atom": -2.804, "structure_is_from": "the Materials Project"}], "energy_above_that_mixture_meV_per_atom": 45}, "structure": {"cell": {"a": 7.589, "b": 11.03, "c": 5.381, "beta": 129.71}, "sites": [["Ag", "4e", 0, 0.1393, 0.25], ["In", "4e", 0, 0.6005, 0.25], ["F", "8f", 0.1826, 0.2811, 0.7076], ["F", "8f", 0.2015, 0.4648, 0.236]], "relaxed_in": "r²SCAN", "before_relaxation": {"source": "a calculated one, made by putting other elements into a structure from the Materials Project or the Crystallography Open Database and relaxing it with the learned potential PET-OMat", "space_group": "C2/c", "cell": {"a": 7.736, "b": 11.686, "c": 5.466, "beta": 129.08}, "sites": [["Ag", "4e", 0, 0.1543, 0.25], ["In", "4e", 0, 0.5915, 0.25], ["F", "8f", 0.1806, 0.2943, 0.7065], ["F", "8f", 0.198, 0.4594, 0.239]]}}, "notes_on_the_results": {"notes": ["Through its 6 F, Ag shares edges with 2 Ag, and corners with 8 In. Through its 6 F, In shares edges with 2 In, and corners with 8 Ag.", "Another structure of this formula, one from OQMD in space group P2_1/c, lies 26 meV per atom below the crystal. That structure has a formation energy of −2.255 eV per atom and 14.7 Å³ per atom, and is listed with 12 atoms in its primitive cell. On its own mesh of k-points, that structure's gap is 1.2 eV in r²SCAN.", "No moments survive from a start with parallel spins.", "The band gap is indirect, from a point near k = (0.3, 1, −0.22) to Γ. The least direct gap lies at Γ. Here k is in the reciprocal axes of the conventional cell."]}, "run_times": {"relaxation_and_ground_state": ["r²SCAN single point, 2 runs (12 atoms): 11 s (48 k-points, spin-polarised) and 18 s (224 k-points) on 4 vCPUs (AMD EPYC).", "r²SCAN relaxation (12 atoms, 48 k-points, 6 steps): 13 s on 4 vCPUs (AMD EPYC).", "r²SCAN single point with band energies (12 atoms, 48 k-points, bands at 119 k-points): 8 s on 16 vCPUs (AMD EPYC).", "r²SCAN single point with band energies (12 atoms, 48 k-points, bands at 49 k-points): 10 s on 4 vCPUs (AMD EPYC).", "Together these used 5.6 vCPU-minutes."]}}